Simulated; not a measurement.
{"formula": "YSc2Au", "space_group": "Cmcm", "property": "electric field gradients and quadrupole couplings", "method": {"name": "r²SCAN", "program": "dft", "known_error": "These runs use the DFT code's usual PAW data, as the ground state did."}, "notes": ["The gradients are for atoms at rest. Vzz is the tensor's principal value of largest size. A coupling is the size of eQVzz/h, for the isotope's tabulated quadrupole moment Q (Stone, IAEA, INDC(NDS)-0833, 2021).", "Spin–orbit coupling is left out, which can move the gradients at and beside Au. In our tests it moved some heavy elements' by next to nothing, and Bi's in Bi₂Se₃ by over half.", "The gradients are those of the magnetic state, whose order, uneven filling of the orbitals or slight distortion can give a site a gradient or an asymmetry that the structure's symmetry forbids. Where it makes a site's atoms differ, the largest is given. An NQR line leaves out the hyperfine field of that order, which would split it.", "The remaining notes are on the crystal's structure and ground state.", "r²SCAN can give a metal moments that are too large, or that the real one lacks, and can choose the wrong order."], "caution": "Some of these results are doubtful; see the notes after them.", "values": {"sites": {"Y": {"Vzz_1e21_V_per_m2": -3.03, "asymmetry": 0.88}, "Sc": {"Vzz_1e21_V_per_m2": -0.91, "asymmetry": 0.92, "isotope": "45Sc", "quadrupole_coupling_size_MHz": 4.83, "highest_NQR_line_MHz": 0.942}, "Au": {"Vzz_1e21_V_per_m2": 37.8, "asymmetry": 0.04, "Vzz_axis": "along a", "isotope": "197Au", "quadrupole_coupling_size_MHz": 500, "highest_NQR_line_MHz": 250}}}, "structure": {"cell": {"a": 3.636, "b": 11.843, "c": 9.16}, "sites": [["Y", "4c", 0, 0.0587, 0.25], ["Sc", "8f", 0, 0.3595, 0.0573], ["Au", "4c", 0, 0.7603, 0.25]], "relaxed_in": "r²SCAN", "starting_structure": "a calculated one from the Alexandria database"}, "ground_state": {"method": "r²SCAN", "program": "dft", "energy_above_hull_meV_per_atom": 84, "magnetic_order": "ferromagnetic"}, "notes_on_the_results": {"notes": ["By Löwdin's projections in the DFT code, Au's d orbitals hold 9.53 electrons, and dxy + dx²−y² − (dxz + dyz)/2 − dz² is −0.02, with z along the axis of Vzz. These counts move charge from anions to cations, so they compare only between sites with like neighbours, and to about 0.03 electron. A positive imbalance makes Vzz more positive, but uneven p orbitals, which aren't counted, often outweigh it.", "The gradient at Au is less sure than the known error says. Those of linear gold(I) were 11 to 38% too small, and those of square-planar gold(III) up to 1.9 mm/s off, most of all where the measured one is near zero.", "At Y and Sc, a coarser mesh of k-points may change the gradient by up to a quarter, or by 0.04 × 10²¹ V/m² where it is small.", "Where the asymmetry is near 1, Vzz's sign and axis say little."]}, "run_times": {"this_property": ["r²SCAN single point with electric field gradients (8 atoms, 2,100 k-points, spin-polarised): 2.8 min on 16 vCPUs (Intel Xeon).", "r²SCAN single point with electric field gradients on a coarser k-mesh as a check (8 atoms, 960 k-points, spin-polarised): 81 s on 16 vCPUs (Intel Xeon).", "r²SCAN single point (8 atoms, 576 k-points, spin-polarised): 83 s on 16 vCPUs (Intel Xeon).", "Together these used 89 vCPU-minutes."]}}